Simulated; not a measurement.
{"step": "Si–H + H in a bond of the channel → bare Si + H₂, in a cell of charge −1", "site": "a dangling bond on Si, backed by two Si and one Ge", "place": "0.4 Å into the Si₀.₇₅Ge₀.₂₅ from interface 1, the upper (001) face of Si₀.₇₅Ge₀.₂₅ under SiO₂", "stack": "HfO₂/SiO₂ on Si₀.₇₅Ge₀.₂₅(001)", "series": ["H that takes the H off one passivated site (at H104, a dangling bond on Si, backed by two Si and one Ge) in a stack of HfO₂/SiO₂ on Si₀.₇₅Ge₀.₂₅(001), by that H", "the step X–H + H in a bond of the channel → bare X + H₂, in a cell of charge −1 (X is the site's own atom), at the dangling bonds in a stack of HfO₂/SiO₂ on Si₀.₇₅Ge₀.₂₅(001)"], "model": "The clean cell has 289 atoms and is 10.9 × 10.9 Å in the plane. It repeats 16 Å of Si₀.₇₅Ge₀.₂₅, 6 Å of amorphous SiO₂, 10 Å of amorphous HfO₂ and 6 Å of amorphous SiO₂, with no vacuum. The cell is a periodic stack of 16 Å of Si₀.₇₅Ge₀.₂₅(001), at Si's r²SCAN lattice in the plane, and 10 Å of amorphous HfO₂, of about 9.5 g/cm³, with 6 Å of amorphous SiO₂ between them on each side. The alloy is ordered, and its outermost plane on each face is all Si. The channel's two faces have 24 Si–O and 4 Si–H bonds, and 2 Si–Si between their own atoms. The film has just enough oxygen to close every shell. The learned potentials NEP89 and PET-MAD melted the film and cooled it over about 160 ps, with restraints that kept the faces' chosen bonds, the layers and a small dipole, and kept it from crystallising. It was chosen from several such quenches for a clean gap and a weak field in the channel, in r²SCAN, as HfO₂/SiO₂ on Si(001), whose elements were then changed. r²SCAN made and undid 12 defects in it, to let it settle, and relaxed its atoms and its period. A real interface has many local structures, and this is only one model.", "method": "Plane-wave PAW DFT in our DFT code, with waves that fade out about a cutoff of 510 eV and end at 561, the one k-point (¼, ¼, ¼) and 0.01 eV of Gaussian smearing. A model of springs sketched routes for this step, with its possible partners and the sides from which they meet. A learned potential followed those, and proposed 3 routes. The meta-GGA r²SCAN took a single point at each one's top, and relaxed the ends of each, with all atoms free in a fixed lattice. It ran a climbing-image nudged elastic band of five inner images on 1 of them. The screened hybrid HSE06 then relaxed that route's ends and band again. The values in the double range-separated hybrid HISS are single points on HSE06's structures. A charge's periodic images are removed by this study's own solution of Komsa and Pasquarello's model for layered dielectrics. A band edge is the bulk's in the same functional, lined up by the potential in its layer. Every functional's start, top and end were solved with a search for lower electronic states. This is one step at one site of one model, and another mechanism can be lower. The energies have no vibrations, tunnelling or temperature.", "known_errors": "Against 10 measured activation energies of H₂'s reaction with dangling bonds and of the H's loss, with zero-point terms, HSE06 was 0.35 eV off on average (16% of their size). That missed our marks, but beat predicting no change between like cases. The others' mean misses were: HISS 0.36 eV (17%), r²SCAN 0.39 eV (18%). At the Si and Ge of a channel, its barriers counted from H₂ in the gas were on average 0.33 eV too low (21%), and its energies to free an H atom 0.48 eV too high (18%). Some of the measured barriers count from H₂ dissolved in the oxide, which could move that first error by 0.1 eV (6%) either way. Those are all in Si, SiGe, SiC or SiO₂, and no other material's, passivant's or step's energy was checked. This stack's HSE06 barrier for holes from amorphous HfO₂ into amorphous SiO₂, as a mean over its interfaces, is 0.54 eV (53%) under the median of 2 laboratories' measurements. In 162 cases drawn at random, a wider search from another seed found a top over 0.1 eV lower in r²SCAN for 11, by up to 1.05 eV (65% of its barrier). In 124 cases, VASP's r²SCAN barrier on the same structures differed by 0.01 eV on average (0.9%). A site alone was relaxed once from the clean stack's structure, with no search for lower forms. ", "notes": ["In HSE06 and r²SCAN H291 starts on Si96 alone, and not midway in a bond."], "conventions": "The reaction energy is the end's less the start's. Each is this route's own local minimum, with the reactants or the products side by side, and their lowest form can lie well under it. Atoms keep their numbers in the clean stack, but for added ones and the site's own H, which follow those, and z runs across the layers. Each near atom is given in one periodic image, so a bond may cross the cell's edge. An IAO charge is an atom's charge in our DFT code's intrinsic atomic orbitals. This thin cell's gap is wider than the bulk's, so it can hold a carrier on atoms that it would leave in a thick layer.", "bonds_in_HSE06": {"broken": ["Si93–H290", "Si96–H291"], "formed": ["Si88–Si96", "Hf140–H290", "H290–H291"]}, "barrier_eV": {"HSE06": 1.08, "HISS": 1.27, "r²SCAN": 0.97}, "reverse_barrier_eV": {"HSE06": 1.33, "HISS": 1.44, "r²SCAN": 1.28}, "reaction_energy_eV": {"HSE06": -0.24, "HISS": -0.17, "r²SCAN": -0.31}, "eV over the neutral dangling bond alone, H₂ in the gas and an electron at the conduction edge of Si₀.₇₅Ge₀.₂₅": {"start": {"HSE06": -0.36, "HISS": -0.41, "r²SCAN": -0.24}, "top": {"HSE06": 0.72, "HISS": 0.86, "r²SCAN": 0.74}, "end": {"HSE06": -0.61, "HISS": -0.58, "r²SCAN": -0.54}}, "agreement_of_the_functionals": {"spread_of_the_barrier": "0.30 eV, or 28% of HSE06's barrier", "all_give_the_reaction_energy_one_sign": true}, "paths": {"HSE06": {"distance_along_it_angstrom": [0.0, 1.2, 2.27, 3.69, 5.14, 6.5, 7.72], "uncorrected_energy_eV": [0.0, 0.14, 1.05, 0.2, 0.03, -0.12, -0.26], "lengths_angstrom": {"Ge87–H291": [3.0, 2.72, 2.66, 3.37, 3.92, 4.86, 5.71], "Si88–Si96": [3.07, 2.6, 2.51, 2.37, 2.37, 2.37, 2.37], "Si93–H290": [1.49, 1.49, 1.76, 2.46, 2.9, 3.55, 3.98], "Si96–H291": [1.5, 1.51, 1.77, 2.74, 3.17, 4.12, 5.08], "Hf140–H290": [5.24, 5.09, 4.84, 4.09, 3.5, 2.72, 2.36], "H290–H291": [2.64, 2.22, 1.03, 0.75, 0.75, 0.75, 0.76]}}, "r²SCAN": {"distance_along_it_angstrom": [0.0, 1.08, 2.28, 3.53, 5.14, 6.4, 7.72], "uncorrected_energy_eV": [0.0, 0.08, 0.95, 0.21, -0.02, -0.16, -0.32], "lengths_angstrom": {"Ge87–H291": [2.99, 2.75, 2.65, 3.25, 3.92, 4.82, 5.73], "Si88–Si96": [3.07, 2.63, 2.51, 2.37, 2.37, 2.37, 2.37], "Si93–H290": [1.49, 1.49, 1.75, 2.4, 2.9, 3.49, 4.02], "Si96–H291": [1.5, 1.51, 1.77, 2.65, 3.17, 4.03, 5.05], "Hf140–H290": [5.24, 5.13, 4.84, 4.2, 3.5, 2.81, 2.35], "H290–H291": [2.66, 2.35, 1.04, 0.75, 0.75, 0.75, 0.76]}}}, "hydrogen's_vibrations_in_r²SCAN": {"moving_atoms_with_all_others_held": ["H290", "H291"], "harmonic_modes_per_cm": {"start": [573, 612, 785, 863, 2060, 2118], "top": ["703i", 537, 870, 1011, 1156, 1356], "end": [174, 255, 347, 543, 891, 4183]}, "zero_point_energy_to_add_eV": {"barrier": {"H": -0.129, "D": -0.091}, "reverse_barrier": {"H": -0.091, "D": -0.064}, "reaction_energy": {"H": -0.038, "D": -0.027}}}, "rates": {"about": "Estimates as (kT/h) exp(−barrier/kT), with any zero-point term above, and with no entropy or tunnelling. They are for atoms that already lie as at that end, so the supply of a reactant isn't in them. A barrier under 0.15 eV has none, nor has a path with no top between its ends, or an end that is held or that lies over a dip. The isotope ratio is from the harmonic partition functions of the modes above. An error of 0.1 eV is a factor of 18 at 125 °C, and of 6 at 400 °C.", "forward at 125 °C": {"log10_per_second": {"HSE06": 0.9, "HISS": -1.5, "r²SCAN": 2.3}, "spread_in_decades": 3.8, "rate_over_that_with_D_for_every_moving_H": 3.3}, "forward at 400 °C": {"log10_per_second": {"HSE06": 6.0, "HISS": 4.6, "r²SCAN": 6.9}, "spread_in_decades": 2.3, "rate_over_that_with_D_for_every_moving_H": 2.1}, "reverse at 125 °C": {"log10_per_second": {"HSE06": -2.8, "HISS": -4.2, "r²SCAN": -2.1}, "spread_in_decades": 2.1, "rate_over_that_with_D_for_every_moving_H": 3.8}, "reverse at 400 °C": {"log10_per_second": {"HSE06": 3.9, "HISS": 3.0, "r²SCAN": 4.2}, "spread_in_decades": 1.2, "rate_over_that_with_D_for_every_moving_H": 2.6}}, "electrons_in_HSE06": {"gap of Si₀.₇₅Ge₀.₂₅, eV": 0.91, "start": {"iao_charges": {"H290": -0.07, "H291": -0.19, "Si93": 0.04, "Ge87": -0.1, "Si96": 1.14}, "localised orbitals over the valence edge of Si₀.₇₅Ge₀.₂₅": [{"eV": 0.46, "spin": "both", "filling": 1.0, "largest_shares": {"Si88": 0.28, "Si93": 0.05, "Si91": 0.05, "Ge81": 0.05}}]}, "top": {"iao_charges": {"H290": 0.03, "H291": -0.14, "Si93": -0.16, "Ge87": -0.14, "Si96": 1.03}, "localised orbitals over the valence edge of Si₀.₇₅Ge₀.₂₅": [{"eV": 0.31, "spin": "both", "filling": 1.0, "largest_shares": {"Si93": 0.15, "Ge87": 0.12, "Si88": 0.06, "Si96": 0.04}}]}, "end": {"iao_charges": {"H290": 0.07, "H291": 0.03, "Si93": -0.29, "Ge87": -0.11, "Si96": 1.07}, "localised orbitals over the valence edge of Si₀.₇₅Ge₀.₂₅": [{"eV": 0.19, "spin": "both", "filling": 1.0, "largest_shares": {"Si93": 0.36, "Si92": 0.06, "Ge87": 0.06}}]}}, "ends_in_HSE06": {"start": [{"atom": "H290", "bonds_angstrom": {"Si93": 1.492}}, {"atom": "H291", "bonds_angstrom": {"Si96": 1.499}}, {"atom": "Si93", "bonds_angstrom": {"H290": 1.492, "Si82": 2.344, "Ge87": 2.427, "Si92": 2.429}, "bond_angles_degrees": [107.3, 108.7, 108.7, 109.6, 110.9, 111.5]}, {"atom": "Ge87", "bonds_angstrom": {"Si93": 2.427, "Si96": 2.43, "Si78": 2.433, "Ge79": 2.471}, "bond_angles_degrees": [92.5, 96.4, 100.4, 108.6, 121.2, 131.1]}, {"atom": "Si96", "bonds_angstrom": {"H291": 1.499, "O99": 1.631, "O107": 1.641, "Ge87": 2.43}, "bond_angles_degrees": [96.6, 101.0, 105.0, 106.7, 109.1, 134.0]}], "end": [{"atom": "H290", "bonds_angstrom": {"H291": 0.76, "Hf140": 2.361}, "bond_angles_degrees": [81.6]}, {"atom": "H291", "bonds_angstrom": {"H290": 0.76}}, {"atom": "Si93", "bonds_angstrom": {"Si82": 2.395, "Si92": 2.449, "Ge87": 2.455}, "bond_angles_degrees": [96.8, 98.1, 101.9]}, {"atom": "Ge87", "bonds_angstrom": {"Si78": 2.44, "Si96": 2.451, "Si93": 2.455, "Ge79": 2.474}, "bond_angles_degrees": [98.1, 101.0, 101.6, 112.7, 112.9, 125.1]}, {"atom": "Si96", "bonds_angstrom": {"O99": 1.633, "O107": 1.661, "Si88": 2.371, "Ge87": 2.451}, "bond_angles_degrees": [100.8, 102.7, 105.3, 108.1, 113.0, 124.4]}]}, "near_atoms_in_HSE06_angstrom": {"start": {"H291": [-0.42, -0.45, 0.43], "H290": [-1.77, 1.77, -0.03], "Si96": [0.61, -0.99, -0.52], "O107": [1.92, -1.06, 0.47], "O99": [0.12, -2.51, -0.86], "Si93": [-2.0, 1.34, -1.44], "Ge87": [0.01, 0.39, -2.42], "O201": [-0.28, 0.91, 3.39], "Si175": [2.85, -1.65, 1.64], "Si95": [-1.14, -3.43, -1.33], "Si92": [-3.74, -0.36, -1.46], "O289": [0.58, 3.19, 2.33], "O242": [2.09, -1.43, 3.1], "O105": [1.18, 3.99, -0.13], "O106": [-1.85, -3.84, 0.09], "Si88": [2.58, -2.06, -2.62], "Si84": [-2.75, -2.24, -2.57], "Ge79": [-1.29, -0.98, -4.01], "O103": [-4.5, -0.5, 0.03], "Si78": [1.38, 1.68, -3.96], "O169": [-1.04, -3.59, 2.69], "Hf140": [-0.96, -0.38, 4.68], "Si82": [-2.76, 3.12, -2.75], "Si160": [-1.66, -4.54, 1.51], "O214": [-5.0, 1.1, 2.06], "O139": [-0.6, -2.52, 4.91], "Si282": [-0.6, -3.98, 4.19], "O120": [-4.3, 3.64, 1.97], "O173": [-2.8, -0.93, 5.31], "Si83": [-5.38, 0.41, -2.93], "Ge74": [-4.05, 1.82, -4.28], "Si90": [-4.4, 4.29, -1.58], "O143": [-3.73, -3.4, 5.08]}, "top, those over 0.1 Å from the start": {"H291": [0.0, 0.0, 0.0], "H290": [-0.8, 0.66, -0.04], "Si96": [1.04, -1.08, -0.94], "O107": [2.01, -1.15, 0.42], "O99": [0.04, -2.37, -0.85], "Si93": [-1.88, 1.26, -1.29], "Ge87": [-0.06, 0.41, -2.63], "Si88": [2.62, -2.15, -2.57], "Ge79": [-1.36, -1.01, -4.1], "Si78": [1.34, 1.74, -4.03], "Si82": [-2.68, 3.06, -2.62]}, "end, those over 0.1 Å from the start": {"H291": [-2.03, -1.3, 2.7], "H290": [-1.85, -0.61, 2.44], "Si96": [1.27, -1.29, -1.16], "O107": [1.93, -1.08, 0.35], "Si93": [-1.85, 1.35, -1.03], "Si92": [-3.63, -0.3, -1.4], "Si88": [2.77, -2.3, -2.69], "Si82": [-2.63, 2.97, -2.61], "Si83": [-5.29, 0.43, -2.88], "Si90": [-4.3, 4.21, -1.56]}}, "run_times": ["r²SCAN relaxation in our DFT code (289 atoms): 197 s on 16 vCPUs (AMD EPYC).", "r²SCAN single point with a search for lower states in our DFT code, 5 runs (288 to 290 atoms): 242 to 456 s each on 32 vCPUs (AMD EPYC, Intel Xeon).", "sketches of the reaction's routes from a model of springs: 2 s on 2 vCPUs (AMD EPYC).", "searches for saddles and their ends with a learned potential, and not DFT (290 atoms): 32 s on one shared H100.", "r²SCAN single point in our DFT code, 3 runs (290 atoms): 111 to 162 s each on 16 vCPUs (AMD EPYC).", "r²SCAN relaxation of a reaction's end in our DFT code, 6 runs (290 atoms): 210 to 1,355 s each on 16 vCPUs (AMD EPYC, Intel Xeon, Intel Xeon 6975P-C).", "r²SCAN elastic band in our DFT code (290 atoms): 1,242 s on 32 vCPUs (AMD EPYC).", "r²SCAN relaxation of a reaction's end in our DFT code (288 atoms): 246 s on 32 vCPUs (AMD EPYC).", "HSE06 relaxation in our DFT code (289 atoms): 642 s on 32 vCPUs (AMD EPYC).", "HSE06 single point with a search for lower states in our DFT code, 2 runs (288 to 289 atoms): 65 to 87 s each on one H200.", "HSE06 relaxation of a reaction's end in our DFT code, 2 runs (290 atoms): 679 to 845 s each on 32 vCPUs (Intel Xeon).", "HSE06 elastic band in our DFT code (290 atoms): 189 s on one H100.", "HSE06 single point with a search for lower states in our DFT code, 3 runs (290 atoms): 79 to 82 s each on one H100.", "HSE06 relaxation of a reaction's end in our DFT code (288 atoms): 34 s on one H200.", "HISS single point with a search for lower states in our DFT code, 4 runs (289 to 290 atoms): 98 to 109 s each on one H100.", "HISS single point with a search for lower states in our DFT code (288 atoms): 100 s on one H200.", "r²SCAN displacements of hydrogen in our DFT code, 3 runs (290 atoms): 994 to 1,276 s each on 16 vCPUs (AMD EPYC, Intel Xeon)."]}